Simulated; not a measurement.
{"formula": "Ca2Pd3Ag", "space_group": "P6_3/mmc", "property": "orbital make-up of the electronic states", "method": {"name": "r²SCAN, with Löwdin's projections of the states", "program": "our DFT code", "known_error": "In our tests on 61 crystals, our DFT code and VASP agreed within 0.05 eV on a centre and 1 point on a share nine times in ten, but another choice of orbitals often changes a share by 10 to 60% of itself, and typically moves a centre by 0.1 eV, or by 0.3 for an early metal's d and 0.7 for a metal's p."}, "notes": ["Our DFT code projects the states on free atoms' orbitals, made orthogonal by Löwdin's method, and our own script averages over energy, so counts and shares are approximate.", "A shell's centre is the mean energy of the middle 80% of its filled states, over all its element's atoms, and its marks are the means around their 10% and 90% points. Its count includes its share of the bonds, so a formally empty shell has one too.", "Energies are from the Fermi level, and states are counted down to −12 eV. A shell may have gaps between its marks, so its centre is a mean and needn't be a level. Weight in a distant band can pull a mark far out, and the centre too.", "Densities of states are of both spins, and are converged to about 5%, except beside narrow peaks and in dips. Those at the Fermi level are averaged over about 0.1 eV, so beside a steep edge they take in its tail.", "The empty d shell of Ca is projected on for the shares, and not for the counts.", "The d shell of Ca is wide enough to take in part of the neighbours' states, so its weight at the Fermi level can be too high."], "caution": "Some of these results are doubtful; see the notes after them.", "structure": {"cell": {"a": 5.527, "c": 8.833}, "sites": [["Ca", "4f", "1/3", "2/3", 0.0657], ["Pd", "6h", 0.8303, 0.6606, 0.25], ["Ag", "2a", 0, 0, 0]], "relaxed_in": "r²SCAN", "starting_structure": "a calculated one from the Alexandria database"}, "values": {"filled_shells": {"Pd 4d": {"electrons_per_atom": 9.6, "centre_eV": -2.68, "lower_mark_eV": -4.2, "upper_mark_eV": -1.3}, "Ag 4d": {"electrons_per_atom": 9.9, "centre_eV": -5.09, "lower_mark_eV": -5.5, "upper_mark_eV": -3.0}}, "states_at_the_fermi_level_per_eV_per_atom": 0.39, "mean_states_per_eV_per_atom_in_ranges_from_the_fermi_level": {"−1.5 to 0 eV": 0.63, "−0.3 to 0 eV": 0.38, "0 to 0.3 eV": 0.4, "0 to 1.5 eV": 0.43}, "shares_at_the_fermi_level_percent": {"Pd 4d": 29, "Ca 3d": 23, "Ag 4d": 2, "the rest": 46}, "states_at_the_fermi_level_per_eV_per_atom_of_its_element": {"Ca 3d": 0.27, "Pd 4d": 0.23, "Ag 4d": 0.059}}, "ground_state": {"method": "r²SCAN", "program": "our DFT code", "energy_above_hull_meV_per_atom": 11, "magnetic_order": "none"}, "notes_on_the_results": {"notes": ["Within 1.5 eV of the Fermi level the density of states, per eV and atom and averaged over about 0.1 eV, is highest (1.58) at −1.35 eV. Within 1.5 eV of the Fermi level it is lowest (0.28) at −0.65 eV.", "The rest of the states lies in shells that aren't named, such as most elements' outer s, or in no orbital, as between the atoms. At the Fermi level it is so large that the named shells are a poor description. Most metals' empty p shells aren't projected on, so their neighbours' counts and shares take in part of that weight.", "The remaining notes are on the crystal's structure and ground state.", "The crystal lies 11 meV per atom above another structure of this formula, one built by analogy with a form of Ca₂Pd₃Cu, in space group R-3m."]}, "run_times": {"this_property": ["Our DFT code, r²SCAN single point with density of states, 2 runs (12 atoms, 256 k-points, 1,568-point k-mesh for the density of states): 16 to 28 s each on 16 vCPUs.", "Of these, the runs added for the analysis of the shells (methods run: r²SCAN) used 7.5 vCPU-minutes.", "Of these, the runs added for the analysis of the Fermi level (methods run: r²SCAN) used 4.3 vCPU-minutes.", "A calculation may also rest on runs that weren't added for it."]}}